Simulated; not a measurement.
{"step": "Mo((CH3)3CN)2(N(CH3)2)2* → Mo((CH3)3CN)2(CH3NCH2)(N(CH3)2)* + H*", "covered_by": "I*, 6 in the cell, or 3.6 a nm²", "face": "tetragonal MoSi₂(112)", "about": "Part of a network of reactions for the thermal atomic layer deposition of MoSi2 on itself. The slab was cut from the crystal at rev-vdW-DF2's lattice (a = 3.215, c = 7.867 Å), and is 8.3 Å thick, with its lowest 57% of atoms held and Si outermost. In rev-vdW-DF2 it had the lowest surface energy of 19 endings of 9 low-index faces that aren't polar, each in its smallest cell, at chemical potentials midway between those of the film's equilibria with its two neighbouring solids. In rev-vdW-DF2's tests of this slab with Cl, CO and an adatom, a finer k-mesh than the energies' moved an energy of adsorption by up to 0.02 eV (1.8%), a wider cell (where the site was the same) by 0.03 eV (2.3%), and more held layers by 0.09 eV (7.4%), where the percentages are of those energies' mean size. Its outer atoms shift off their symmetric places, in patterns that lie within 0.02 eV a cell of one another. The film is taken to be this form of the crystal, though it may grow in another, or be amorphous.", "method": "Plane-wave PAW DFT in our DFT code. rev-vdW-DF2 made the structures and vibrations, from starts that learned potentials proposed, and r²SCAN+rVV10, optB88-vdW and RPBE are single points on those structures. optB88-vdW is close kin to rev-vdW-DF2, so their agreement shows little. RPBE has no dispersion, so it binds large fragments too weakly, to the slab and to each other. A star marks what is adsorbed. Energies are electronic, with no zero-point energy unless they say so. PET-MAD ran with D3 dispersion. The slab is Mo32Si80, with its lowest 64 atoms held, in a cell of 1.65 nm² by 27.5 Å, with a dipole correction. Its k-mesh is 2×2 shifted for structures and 2×2 shifted for energies, which are extrapolated from a Gaussian smearing of 0.2 eV. Each energy had a search for lower electronic states. rev-vdW-DF2's also tested for a magnet, and the other methods have spin only where it found one. In a bond or a structure the slab's atoms are marked (s) and the layer's (l), and z is from the slab's highest atom under the layer alone. Atoms count as bonded within 1.22 times the sum of their covalent radii plus 0.1 Å, and hollows of different stacking aren't told apart. Wavenumbers are with the slab held still, so by the reduced mass the stretch of a bond to one of its atoms is too low, by up to about half where that atom is much the lighter. The layer is held still too, so the stretch of a heavy atom's bond to one of its light atoms can be several times too low. The layer's copies are spectators, and whatever the equation names is added to them. Every structure has that same count, which stay whole on the slab but are arranged anew, and its energy is taken against the layer alone, as its own search arranged it, which needn't be the lowest way. What is added can squeeze the spectators into the rest of a small cell, which can cost more than on a wide face at this coverage. Only a metal atom that is added, bare or in a complex, may bond to spectators, and not if one of its ligands is their like. Any other bond to one counts as another species, and so as another step. Whether such a layer would form, or last at a process's temperature, isn't tested here. Each reactant and product is at its lowest found, in a cell of its own with the whole layer. But Mo((CH3)3CN)2(N(CH3)2)2* was sought by landing the free molecule, so a lower form may lie behind a barrier. A path may pass through such a form, and the values still count from the given one.", "the_layer_alone_in_rev-vdW-DF2": {"copies_by_their_bonds": {"I to 1 Si": 6}}, "search": "The learned potential PET-MAD began 18 scans and 40 guesses with the bonds half made, tried tops in 112 further arrangements of the spectators, and refined the lowest. A further search put DFT's top on the clean face among the spectators. DFT tried only the lowest few paths, and a lower one may exist. Moves between sites, of the spectators too, are taken to be faster than the step.", "known_errors": ["Against 15 barriers of small molecules on Ru, Rh, Ir and NiAl, derived from measurements (three are those of functionals that match molecular beams, one of them RPBE), the mean absolute error was 0.41 eV (46% of the mean size) in rev-vdW-DF2, 0.50 (55%) in r²SCAN+rVV10, 0.35 (39%) in optB88-vdW and 0.16 (18%) in RPBE. On average rev-vdW-DF2 put the 7 from the gas 0.56 eV (77%) too low, the 5 splittings on the surface 0.29 eV (31%) too low and the 3 recombinations 0.28 eV (22%) too high. In rev-vdW-DF2, 29 differences between them of over 0.2 eV (0.87 on average) were 58% off, and 86% had the right sign. So rev-vdW-DF2 missed our pass mark (0.2 eV and 25%, with differences under 50% off and 85% right in sign). RPBE met it. Trends between faces are barely tested. No measured case had a halogen, a precursor or a large ligand, or was on Mo or a silicide.", "In all 26 whole reactions that were checked against tabulated enthalpies (of metal halides, carbonyls and RuO₄), all four methods put the way from the gaseous precursor to the film too far uphill, by a mean 1.6 to 1.9 eV a molecule (47% to 57% of the mean size). Their spread doesn't show this error, and how it's shared among the steps is unknown.", "That check is of clean faces. Among spectators only two values were checked, water's binding among O on Ru and CO's barrier to burning among O on Rh (with 0.44 of a layer, against the measured 0.5), and the mean absolute error was 0.18 eV (20% of the mean size) in rev-vdW-DF2, 0.33 (37%) in r²SCAN+rVV10, 0.18 (21%) in optB88-vdW and 0.27 (30%) in RPBE. These are too few for a pass.", "A lower arrangement may exist. A fragment that is no step's reactant has seldom had such a start.", "Of 161 random states and tops on covered faces, a search twice as long from another seed found one lower by over 0.1 eV for 29 (18%), by 1.12 eV at most, and only a higher one for 25. It found one for 1 of the 2 that had none.", "In 14 random cases with no spin in the narrower cells, VASP's r²SCAN+rVV10 gave the saddles' heights over their two ends within 0.008 eV of this program's on average (1.0% of their mean size), and 0.04 eV at worst."], "outcome": "The top is a saddle that was converged on DFT's forces, with a negative curvature along its mode. DFT relaxations from its two sides gave the structures before and after it. Those could stop at 0.05 eV/Å, so either may be a shelf and no true minimum.", "top_above_the_reactants_eV": {"covered": {"rev-vdW-DF2": 1.65, "r²SCAN+rVV10": 1.7, "optB88-vdW": 1.73, "RPBE": 1.61, "range": "0.12 eV, 7% of their mean size (0.08 eV without RPBE)"}, "clean": {"rev-vdW-DF2": 1.36, "r²SCAN+rVV10": 1.47, "optB88-vdW": 1.39, "RPBE": 2.11}}, "top_above_the_free_molecule_eV": {"covered": {"rev-vdW-DF2": -0.98, "r²SCAN+rVV10": -1.4, "optB88-vdW": -1.12, "RPBE": 2.88, "range": "4.28 eV, 268% of their mean size (0.42 eV without RPBE)", "signs": "differ, but only by RPBE's"}, "clean": {"rev-vdW-DF2": -1.72, "r²SCAN+rVV10": -1.99, "optB88-vdW": -1.86, "RPBE": 2.05}}, "rise_of_the_top_from_the_clean_face_eV": {"rev-vdW-DF2": 0.74, "r²SCAN+rVV10": 0.59, "optB88-vdW": 0.75, "RPBE": 0.83, "range": "0.24 eV, 33% of their mean size (0.16 eV without RPBE)", "signs": "agree"}, "rates": {"about": "By transition-state theory, at kT/h over the highest in free energy of the top and the two sides, with no tunnelling, diffusion or count of equivalent paths. Where two fragments meet, a constant is per site, and is to be multiplied by both coverages. The adsorbate's atoms vibrate harmonically on a rigid slab, with imaginary modes and those under 50 cm⁻¹ raised to that, which understates the entropy of what is loosely bound. They leave out the layer's own vibrations and the entropy of its arrangements. The products apart have no energy here, so no rise to them is counted.", "°C": [200, 300, 400], "forward": {"rev-vdW-DF2_zero_point_change_to_the_top_eV": -0.2, "rev-vdW-DF2_prefactor_over_the_top_at_300_°C_per_s": "8.4e+12", "log10_rate_constant_per_s": {"rev-vdW-DF2": [-2.6, 0.2, 2.1], "r²SCAN+rVV10": [-3.2, -0.3, 1.7], "optB88-vdW": [-3.5, -0.6, 1.5], "RPBE": [-2.2, 0.5, 2.5], "range": [1.3, 1.1, 1.0], "range_without_RPBE": [0.9, 0.8, 0.6]}}, "from_the_gas": {"about": "Of an ideal gas that is trapped at every collision, and then either leaves or takes this step, on 15 sites a nm². It assumes a free way to where the path begins, which may be a ready hole in the layer, so the real chance may be orders of magnitude lower.", "collisions_per_site_and_s_at_10_Pa": [4500.0, 4100.0, 3700.0], "log10_chance_per_collision_if_the_way_in_is_free": {"rev-vdW-DF2": [-0.6, -2.3, -3.5], "r²SCAN+rVV10": [0.0, 0.0, -0.5], "optB88-vdW": [-0.1, -1.2, -2.5], "RPBE": [-41.7, -36.3, -32.4], "range": [41.7, 36.3, 31.9], "range_without_RPBE": [0.6, 2.3, 3.0]}}}, "in_rev-vdW-DF2": {"apart": {"Mo((CH3)3CN)2(N(CH3)2)2*": "N to 1 Si (×2)"}, "along_the_path": {"before": {"eV_against_the_top_on_the_structures_mesh": -1.62, "parting_C30–H31_Å": 1.1, "bonded": "Mo to 1 Si; N to 1 Si (×2)"}, "top": {"eV_against_the_top_on_the_structures_mesh": 0.0, "parting_C30–H31_Å": 1.57, "bonded": "Mo to 1 Si; C to 1 Mo; H to 1 Mo and 1 Si; N to 1 Si (×2)"}, "after": {"eV_against_the_top_on_the_structures_mesh": -0.29, "parting_C30–H31_Å": 2.2, "bonded": "Mo to 1 Si; C to 1 Mo and 1 Si; H to 1 Mo and 1 Si; N to 1 Si (×2)"}}, "at_the_top": {"bonds_to_the_slab_Å": {"Mo1–Si(s)": [3.16], "C30–Mo(s)": [2.54], "H31–Mo(s)": [1.82], "H31–Si(s)": [1.85], "N34–Si(s)": [1.84], "N43–Si(s)": [1.9]}, "own_bonds_Å": {"C2–C6": 1.53, "C6–C7": 1.54, "C6–C11": 1.54, "Mo1–N15": 1.75, "C6–N15": 1.46, "C16–C20": 1.53, "C20–C21": 1.54, "C20–C25": 1.54, "Mo1–N29": 1.75, "C20–N29": 1.46, "Mo1–N34": 2.23, "C30–N34": 1.5, "N34–C35": 1.49, "Mo1–N43": 2.22, "C39–N43": 1.49, "N43–C44": 1.49}, "bader_charge_e": -0.74, "bader_charges_e": {"Mo1": 1.94, "C2": 0.02, "C6": 0.35, "C7": 0.02, "C11": 0.03, "N15": -0.94, "C16": 0.01, "C20": 0.36, "C21": 0.02, "C25": 0.03, "N29": -0.97, "C30": 0.04, "N34": -1.35, "C35": 0.27, "C39": 0.28, "N43": -1.34, "C44": 0.27}, "work_function_eV": {"the_layer_alone": 5.31, "with_it": 3.87}, "wavenumbers_cm-1": "844i 58 61 69 72 79 84 95 109 111 127 129 149 182 187 196 211 213 226 229 242 253 255 267 270 276 287 291 295 298 306 308 315 325 355 367 387 390 403 445 456 458 491 512 542 552 562 581 612 619 729 791 793 850 869 897 899 905 906 933 943 986 992 1004 1009 1010 1012 1070 1078 1096 1101 1120 1123 1132 1150 1157 1177 1186 1189 1192 1194 1196 1208 1333 1339 1341 1344 1369 1374 1376 1387 1400 1404 1407 1417 1419 1420 1425 1426 1430 1431 1431 1436 1440 1440 1442 1444 1448 1452 1465 1468 1641 2915 2920 2923 2929 2948 2951 2953 2953 2959 2959 2998 2999 3003 3012 3016 3020 3022 3027 3029 3029 3036 3044 3048 3052 3055 3058 3058 3086 3090", "to_the_nearest_spectators_Å": ["H4–I(l) 2.79", "H17–I(l) 2.88", "H19–I(l) 2.94"], "structure_Å": "Mo1 0.00 0.00 2.35; C2 2.72 2.00 4.73; H3 3.43 1.19 4.52; H4 2.83 2.77 3.96; H5 2.98 2.44 5.71; C6 1.28 1.46 4.80; C7 0.31 2.55 5.28; H8 0.31 3.40 4.60; H9 0.63 2.89 6.28; H10 -0.71 2.16 5.36; C11 1.27 0.27 5.77; H12 0.26 -0.13 5.91; H13 1.91 -0.55 5.41; H14 1.65 0.60 6.74; N15 0.87 1.04 3.46; C16 -3.08 -2.27 3.76; H17 -3.77 -1.52 3.36; H18 -3.62 -2.85 4.52; H19 -2.78 -2.95 2.96; C20 -1.87 -1.57 4.40; C21 -1.04 -2.59 5.19; H22 -1.66 -2.99 6.01; H23 -0.14 -2.14 5.62; H24 -0.75 -3.43 4.55; C25 -2.40 -0.45 5.31; H26 -3.01 0.26 4.73; H27 -3.06 -0.90 6.08; H28 -1.60 0.10 5.82; N29 -1.04 -1.00 3.34; C30 -2.91 0.39 1.35; H31 -4.03 0.69 0.29; H32 -3.74 0.77 1.98; H33 -2.73 -0.65 1.61; N34 -1.70 1.25 1.61; C35 -1.99 2.38 2.53; H36 -2.87 2.94 2.17; H37 -1.12 3.06 2.55; H38 -2.19 2.01 3.54; C39 2.93 -0.98 2.42; H40 3.17 0.01 2.01; H41 2.88 -0.93 3.51; H42 3.72 -1.69 2.13; N43 1.62 -1.45 1.89; C44 1.34 -2.80 2.44; H45 0.36 -3.16 2.09; H46 2.12 -3.51 2.11; H47 1.34 -2.76 3.54; Si(s) 1.01 0.91 -0.50; Mo(s) -3.10 0.08 -1.16; Si(s) -5.59 0.93 -0.69; Si(s) -1.43 1.73 -0.14; Si(s) 1.64 -1.55 -0.01; I(l) 1.78 4.89 2.49; I(l) -5.89 -2.35 1.60; I(l) -1.42 -5.52 2.48"}}, "notes": ["Mo((CH3)3CN)2(N(CH3)2)2* is bound differently on the clean face (Mo to 1 Mo and 2 Si; N to 1 Si (×2)), so the two faces' values are of unlike states.", "The two faces' tops are bound in unlike ways, so their difference includes a change of path.", "In RPBE the reactant lies above the free molecule at this structure, so barriers and rates from that state mean little there."], "doubts": ["The barrier to getting through the layer from the gas has no estimate here, and may be what limits this step."], "notes_on_the_results": {"doubts": ["The clean face's top moves an atom of the slab by 0.81 Å, so it doesn't simply lie on the face as that was cut."]}, "run_times": ["a search for a fragment's layers with the learned potential PET-MAD (132 atoms): 2,333 s on 16 vCPUs (AMD EPYC).", "anneals by molecular dynamics, and relaxations with a learned potential, and not DFT (118 atoms): 35 s on one shared H100.", "relaxations with a learned potential, and not DFT (118 atoms): 1 s on one shared H100.", "rev-vdW-DF2 relaxation of a slab in our DFT code, 5 runs (118 atoms): 95 to 286 s each on 16 vCPUs (AMD EPYC, Intel Xeon).", "rev-vdW-DF2 single point on a slab in our DFT code, with a search for lower electronic states, 4 runs (118 to 165 atoms): 40 to 238 s each on 16 vCPUs (AMD EPYC).", "a search for a fragment's poses with the learned potential PET-MAD (159 atoms): 3,012 s on 16 vCPUs (AMD EPYC).", "a search for a step's saddles with the learned potential PET-MAD, 3 runs (159 to 165 atoms): 1,228 to 4,718 s each on 16 vCPUs (AMD EPYC, Intel Xeon).", "a search for a fragment's poses among spectators with the learned potential PET-MAD (165 atoms): 2,380 s on 16 vCPUs (AMD EPYC).", "rev-vdW-DF2 search for a saddle and its ends in our DFT code, with the learned potential PET-MAD choosing the steps, 3 runs (165 atoms): 1,508 to 4,444 s each on 16 vCPUs (AMD EPYC, Intel Xeon).", "r²SCAN+rVV10 single point on a slab in our DFT code, with a search for lower electronic states, 2 runs (118 to 165 atoms): 350 to 405 s each on 16 vCPUs (Intel Xeon).", "optB88-vdW single point on a slab in our DFT code, with a search for lower electronic states, 2 runs (118 to 165 atoms): 51 to 84 s each on 16 vCPUs (AMD EPYC, Intel Xeon).", "RPBE single point on a slab in our DFT code, with a search for lower electronic states, 2 runs (118 to 165 atoms): 77 to 85 s each on 16 vCPUs (Intel Xeon).", "rev-vdW-DF2 force constants of an adsorbate by finite differences in our DFT code, 8 runs (165 atoms): 886 to 2,279 s each on 16 vCPUs (AMD EPYC, Intel Xeon)."]}